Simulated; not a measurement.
{"formula": "K3NO4", "space_group": "Pnma", "property": "electric field gradients and quadrupole couplings", "method": {"name": "r²SCAN", "program": "dft", "known_error": "In our tests on 74 crystals, 83 quadrupole couplings of various elements lay typically 10% from the measured ones, and within 25% four times in five, though small ones can be far off."}, "notes": ["The gradients are for atoms at rest. Vzz is the tensor's principal value of largest size. A coupling is the size of eQVzz/h, for the isotope's tabulated quadrupole moment Q (Stone, IAEA, INDC(NDS)-0833, 2021). A site's number counts its element's sites in the structure's order.", "The remaining notes are on the crystal's structure and ground state.", "The gap in r²SCAN is typically 20 to 30% too narrow, by our tests."], "caution": "Some of these results are doubtful; see the notes after them.", "structure": {"cell": {"a": 10.86, "b": 7.934, "c": 5.679}, "sites": [["K", "4c", 0.0685, 0.25, 0.1252], ["K", "8d", 0.1435, 0.0081, 0.6761], ["N", "4c", 0.384, 0.25, 0.7874], ["O", "4c", 0.2728, 0.25, 0.9074], ["O", "4c", 0.4797, 0.25, 0.9505], ["O", "8d", 0.1077, 0.6062, 0.1497]], "relaxed_in": "r²SCAN", "starting_structure": "a measured one from the Crystallography Open Database"}, "values": {"sites": {"K1": {"Vzz_1e21_V_per_m2": -0.83, "asymmetry": 0.12, "isotope": "39K", "quadrupole_coupling_size_MHz": 1.21, "highest_NQR_line_MHz": 0.604}, "K2": {"Vzz_1e21_V_per_m2": 3.22, "asymmetry": 0.47, "isotope": "39K", "quadrupole_coupling_size_MHz": 4.69, "highest_NQR_line_MHz": 2.43}, "N": {"Vzz_1e21_V_per_m2": 0.176, "asymmetry": 0.87, "Vzz_axis": "along a", "isotope": "14N", "quadrupole_coupling_size_MHz": 0.087, "highest_NQR_line_MHz": 0.084}, "O1": {"Vzz_1e21_V_per_m2": 26.2, "asymmetry": 0.01, "isotope": "17O", "quadrupole_coupling_size_MHz": 16.2, "highest_NQR_line_MHz": 4.87}, "O2": {"Vzz_1e21_V_per_m2": 26.5, "asymmetry": 0.02, "isotope": "17O", "quadrupole_coupling_size_MHz": 16.4, "highest_NQR_line_MHz": 4.91}, "O3": {"Vzz_1e21_V_per_m2": 26.6, "asymmetry": 0.02, "isotope": "17O", "quadrupole_coupling_size_MHz": 16.5, "highest_NQR_line_MHz": 4.94}}}, "ground_state": {"method": "r²SCAN", "program": "dft", "energy_above_hull_meV_per_atom": 0, "magnetic_order": "none"}, "notes_on_the_results": {"notes": ["By Löwdin's projections, N's p orbital along the axis of Vzz holds 1.00 electrons, and the two across it 1.01 each on average. These counts move charge from anions to cations, so they compare only between sites with like neighbours, and to about 0.03 electron. In our tests an imbalance of under 0.2 electron followed the gradient poorly.", "Where the asymmetry is near 1, Vzz's sign and axis say little."]}, "run_times": {"this_property": ["r²SCAN single point with electric field gradients (32 atoms, 90 k-points): 13 s on 16 vCPUs (AMD EPYC).", "r²SCAN single point (32 atoms, 90 k-points): 20 s on 16 vCPUs (AMD EPYC).", "Together these used 8.8 vCPU-minutes."]}}